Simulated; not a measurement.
{"formula": "La2Cu(SeO3)4", "space_group": "P2_1/c", "property": "vacancy", "of": {"defect": "O vacancy", "site": ["O", "4e", 0.056, 0.1129, 0.8303], "charge": 0}, "method": {"name": "r²SCAN supercell, relaxed in a fixed cell", "program": "dft", "known_error": "In 25 pure metals the vacancy's energy was 0.3 eV from the measured one on average and up to 1.1 eV off, and O's in twelve oxides 0.8 eV and up to 1.9; no alloy or metallic compound was checked, and of magnetic compounds only two oxides, whose O vacancies were 0.3 and 0.9 eV too high."}, "notes": ["It is in an antiferromagnetic supercell of 76 atoms that repeats every 11.0 Å.", "In the compound the chemical potential of O is at most its element's, and wherever it is lower, the vacancy costs less by as much.", "Only the neutral defect was calculated, though in a crystal with a gap a charged one may cost less.", "An element's sites are numbered in the order in which the structure lists them.", "The remaining notes are on the crystal's structure and ground state.", "r²SCAN can choose the wrong magnetic order, or give one to a crystal that really has none."], "caution": "The crystal's structure or ground state is in some doubt; see the notes after the results.", "values": {"formation_energy_with_its_atom_put_in_its_element_eV": 2.32, "the_same_with_no_atom_moved_eV": 2.71, "element_as": "O₂ molecules", "change_of_net_moment_muB": 0.0}, "structure": {"cell": {"a": 10.627, "b": 7.147, "c": 8.433, "beta": 110.67}, "sites": [["La", "4e", 0.4158, 0.1684, 0.2631], ["Cu", "2a", 0, 0, 0], ["Se", "4e", 0.1275, 0.171, 0.3711], ["Se", "4e", 0.311, 0.6805, 0.368], ["O", "4e", 0.056, 0.1129, 0.8303], ["O", "4e", 0.1433, 0.1281, 0.1768], ["O", "4e", 0.2934, 0.2168, 0.4696], ["O", "4e", 0.3471, 0.6152, 0.571], ["O", "4e", 0.3805, 0.5137, 0.2797], ["O", "4e", 0.4384, 0.6555, 0.9069]], "relaxed_in": "r²SCAN", "starting_structure": "a calculated one from the Materials Project"}, "ground_state": {"method": "r²SCAN", "program": "dft", "energy_above_hull_meV_per_atom": 0, "magnetic_order": "antiferromagnetic"}, "notes_on_the_results": {"notes": ["Of the sites that DFT relaxed, the cheapest is O1.", "Relaxing moves the nearest atoms: 1 Se by 0.35 Å inwards; 1 Cu by 0.15 Å inwards. The distances that shorten by 0.4 Å or more, to under 3.6 Å, are 1 Cu–Se from 3.10 to 2.53 Å, 1 Cu–O from 4.44 to 3.58 Å, 1 O–Se from 4.76 to 3.55 Å and 1 O–Se from 4.28 to 3.56 Å. One further O atom moves by 1.1 Å.", "The crystal's gap in r²SCAN is 1.89 eV, and the vacancy leaves 1.0 electrons in it, about 0.5 eV above the valence band, and 1.0 electrons in it, about 1.0 eV above the valence band.", "A learned potential (PET-OMat) gave DFT its first guesses, and found no other low minimum by pushing the atoms around this vacancy. From the undistorted crystal, DFT reached the same energy. Also relaxed: O2, 0.19 eV higher (its largest move is O's 0.52 Å, its shortest new contact is Cu–Se at 2.71 Å and its highest filled level lies about 0.9 eV above the valence band); O3, 0.24 eV higher (its largest move is O's 0.47 Å and its highest filled level lies about 1.1 eV above the valence band); O4, 0.25 eV higher (its largest move is O's 0.28 Å and its highest filled level lies about 1.4 eV above the valence band); O5, 0.46 eV higher; O6, 0.57 eV higher.", "The remaining notes are on the crystal's structure and ground state.", "Without a U, the gap in r²SCAN of a compound with moments on an open d shell can be several times too narrow."]}, "run_times": {"this_property": ["The learned potential PET-OMat, relaxations of a supercell with a vacancy (75 atoms, 6 defect positions): 3.9 min on 16 vCPUs (AMD EPYC).", "r²SCAN relaxation in a fixed cell, 13 runs (9 k-points, spin-polarised): from 68 s (75 atoms, 7 steps) to 5.0 min (75 atoms, 10 steps) on 16 vCPUs, summing to 38 min.", "r²SCAN single point, 9 runs (spin-polarised): from 10 s (38 atoms, 18 k-points) to 2.1 min (75 atoms, 18 k-points) on 16 vCPUs, summing to 8.2 min.", "Together these used 13 vCPU-hours.", "Its runs, timed or not, include those on the perfect crystal, but not any shared ones behind its element's energy."]}}